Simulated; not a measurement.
{"material": "amorphous Ca₇₀Zr₂₀Mg₅P₅", "nominal_atomic_percent": {"Ca": 70.0, "Mg": 5.0, "P": 5.0, "Zr": 20.0}, "how_its_cells_were_made": "The learned potential PET-MAD-S 1.6 cooled 6 melts of about 100 atoms (starting temperature 1900 to 2000 K) at 21 to 22 K/ps, with its pressure corrected to DFT's, to 45% of their starting temperature, and then to 300 K in a few ps. VASP, in r²SCAN at one k-point, without spin, then relaxed each glass's atoms and volume at 0 K. So fast a quench leaves more disorder than a real glass has, and the composition may really crystallise or unmix.", "caution": "Some of these results are doubtful; see the notes after them.", "cell": "Number 3 of 6. One cell's values scatter about the glass's.", "atoms_in_the_cell": {"Ca": 69, "Mg": 5, "P": 4, "Zr": 20}, "structure": {"method": "A learned potential's quench, relaxed in r²SCAN by VASP.", "cubic_cell_side_angstrom": 15.334, "positions_angstrom": {"Ca": [[15.05, 8.38, 12.59], [3.59, 3.54, 2.2], [11.77, 2.89, 0.17], [4.46, 13.89, 4.9], [7.93, 0.56, 5.12], [2.33, 5.33, 12.31], [7.54, 9.94, 5.51], [13.48, 14.87, 10.31], [11.04, 13.3, 4.86], [7.0, 7.12, 8.08], [7.01, 13.14, 7.51], [12.93, 15.26, 13.92], [13.56, 1.02, 6.32], [8.51, 4.53, 13.93], [11.8, 5.61, 12.33], [9.5, 6.31, 5.22], [0.55, 11.34, 10.12], [15.19, 13.05, 0.5], [1.28, 15.12, 8.37], [10.28, 15.05, 8.24], [3.8, 8.51, 6.63], [10.26, 5.88, 1.64], [14.37, 6.32, 9.69], [5.04, 2.86, 14.24], [14.57, 2.88, 11.91], [10.96, 2.73, 4.34], [4.99, 6.94, 3.81], [5.08, 1.33, 7.75], [11.23, 12.3, 0.1], [1.63, 5.84, 5.15], [13.47, 12.42, 7.53], [1.36, 14.33, 12.42], [15.06, 8.76, 6.83], [2.27, 8.03, 9.71], [9.94, 15.28, 1.72], [8.65, 3.29, 7.98], [2.38, 2.01, 5.33], [13.48, 0.06, 2.49], [3.98, 4.99, 8.27], [8.97, 10.59, 9.2], [8.2, 0.74, 14.09], [0.55, 14.13, 4.88], [4.05, 13.49, 9.91], [7.16, 0.44, 10.61], [10.74, 6.55, 8.79], [13.25, 5.21, 6.17], [11.4, 9.4, 6.38], [1.16, 1.8, 14.96], [10.49, 2.07, 11.66], [8.58, 7.56, 11.56], [7.87, 12.7, 3.05], [10.77, 9.74, 2.74], [12.22, 9.69, 10.57], [6.45, 4.29, 10.96], [12.29, 3.12, 8.92], [5.51, 0.04, 1.55], [13.67, 7.26, 3.24], [0.69, 3.42, 8.34], [14.72, 9.55, 0.55], [10.18, 13.4, 11.84], [6.12, 3.99, 5.19], [2.27, 11.6, 6.71], [7.84, 2.95, 2.08], [3.29, 1.89, 11.03], [14.18, 11.19, 3.82], [14.42, 5.55, 15.02], [2.36, 6.82, 0.95], [14.9, 3.41, 3.0], [11.28, 8.63, 14.41]], "Mg": [[1.31, 11.17, 13.35], [13.61, 11.94, 12.84], [1.62, 9.19, 3.54], [2.03, 0.27, 2.39], [8.98, 10.57, 12.82]], "P": [[6.63, 10.25, 2.63], [6.7, 9.76, 10.96], [7.65, 5.52, 3.31], [5.06, 11.22, 6.26]], "Zr": [[7.9, 7.98, 2.51], [4.01, 10.41, 11.13], [5.54, 10.38, 8.7], [3.18, 8.61, 13.3], [4.35, 10.49, 3.8], [2.82, 10.43, 0.62], [6.05, 9.78, 13.51], [5.33, 8.64, 0.91], [5.23, 11.95, 1.12], [6.33, 5.69, 1.05], [7.28, 12.82, 14.35], [8.12, 10.45, 0.44], [6.63, 12.33, 11.42], [4.21, 12.04, 13.39], [2.45, 12.49, 2.64], [2.96, 13.65, 0.03], [5.11, 6.58, 13.98], [5.22, 7.62, 11.19], [5.13, 14.72, 13.26], [7.87, 7.67, 14.83]]}}, "density": {"method": "The volume that VASP's r²SCAN gave after the learned potential's quench.", "known_error": "Against 31 measured amorphous metals it was 3% high on average, and its root-mean-square error in a change was 9%.", "g_per_cm3": 2.23}, "resistivity": {"method": "Calculated by the Kubo–Greenwood formula, in r²SCAN without spin, by our plane-wave PAW DFT code, at 500 eV on a shifted 3×3×3 mesh. The formula's delta function is broadened to a half-width of 0.1 eV at 1/e of its height. The conductivity is averaged over the axes. The structure is VASP's relaxed one, with no thermal motion, so the temperature enters only by the Fermi function. Spin–orbit coupling, localisation beyond the cell, and a real sample's impurities, voids and surfaces are left out.", "known_error": "It narrowly missed our bar on 93 measured amorphous metals with under 40% of Mn, Fe and Co. It was about 10% low on average, and the root-mean-square error of the logarithm was 26% (32% among films), against 53% for one constant. By a split made afterwards, the 71 that are based on transition metals give 21% against 28%, with 83% of clearly different pairs in the right order, where our bar is 85%. All ten that measure over 300 µΩ cm came out at 0.4 to 0.7 of that. Only one of the 93 held nitrogen, and none was a boride or phosphide of an early transition metal.", "cautions": ["Some of these results are doubtful; see the notes after them."], "at_300_k_microohm_cm": 119.0, "at_other_broadenings_microohm_cm": {"0.05 eV": 117.0, "0.2 eV": 130.0, "0.4 eV": 162.0}, "notes_on_the_results": {"cautions": ["In this cell, the program found no broadening at which the conductivity is level at 300 K.", "Among the checked alloys that were calculated at 100 to 200 µΩ cm, one constant did as well as this method (22%), so a small difference from another such alloy may not be real."]}}, "density_of_states": {"method": "Our sums over the same levels, in r²SCAN without spin, by our plane-wave PAW DFT code, each broadened by exp(−x²/s²) with s = 0.15 eV, and counting both spins.", "known_error": "It wasn't checked against measurements. A measured Sommerfeld coefficient is larger than the bare one, by the electrons' coupling to vibrations and spins.", "at_the_fermi_level_per_ev_and_atom": 1.1}, "notes_on_the_results": {"caution": ["Some or all of this alloy's cells have partly unmixed, into domains about as wide as a cell. So the values can depend on the cell's size, and needn't be a uniform glass's."]}, "run_times": ["r²SCAN ground state and Kubo–Greenwood sums in our DFT code (98 atoms): 602 s on 16 vCPUs (AMD EPYC)."]}